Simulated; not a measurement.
{"formula": "MgZrRhGa", "space_group": "F-43m", "property": "Bader charges", "method": {"name": "r²SCAN, with Bader's analysis of the density", "program": "our DFT code", "known_error": "In our tests on over 100 crystals, our DFT code's and VASP's mean charges of an element differed by 0.01 e in the median, and by about 0.3 e at most, in perchlorates, where our DFT code's match a calculation with all the electrons."}, "notes": ["A Bader charge is not an oxidation state: in a salt it's usually smaller, and in an alloy it also counts how the atoms share the space.", "Our own script averages the atoms' charges, and gives any maximum of the density on a bond between two like atoms of a non-metal or metalloid to those atoms.", "Electrons between the atoms, as in an electride, count as an atom's unless the density has a maximum there."], "values": {"mean_charges_e": {"Mg": 1.59, "Zr": 1.41, "Rh": -1.97, "Ga": -1.03}, "mean_basin_volumes_Å3": {"Mg": 5.5, "Zr": 14.6, "Rh": 26.3, "Ga": 21.6}}, "structure": {"cell": {"a": 6.478}, "sites": [["Mg", "4a", 0, 0, 0], ["Zr", "4b", 0.5, 0.5, 0.5], ["Rh", "4c", 0.25, 0.25, 0.25], ["Ga", "4d", 0.75, 0.75, 0.75]], "relaxed_in": "r²SCAN", "starting_structure": "a calculated one from the Alexandria database"}, "ground_state": {"method": "r²SCAN", "program": "our DFT code", "energy_above_hull_meV_per_atom": 100, "magnetic_order": "none"}, "run_times": {"this_property": ["Our DFT code, r²SCAN single point with Bader charges (4 atoms, 15×15×15 k-mesh): 20 s on 4 vCPUs (Intel Xeon)."]}}